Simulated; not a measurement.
{"formula": "LaRu2RhB2", "space_group": "Cmmm", "property": "surface energy and work function", "of": {"face": "(0 1 0)", "terminations": ["LaRh, with B at 1.66 Å beneath it as cut", "B, with 2 Ru at 0.74 Å beneath it as cut"]}, "method": {"name": "r²SCAN on a slab", "program": "dft", "known_error": "In our r²SCAN tests, work functions were 0.2 eV too low on average and up to 0.7 (37 faces of 16 crystals), and five elements' mean surface energies within 21% of measurement; compounds' are untested."}, "notes": ["The surface stress is rough: in our test on one face of a metal, it went from 0.8 to 1.9 N/m with the mesh and the thickness.", "The slab's two sides differ, so its energy and stress are their means, and any pair of numbers is in the order of the terminations.", "The slab is bare and stoichiometric. A learned potential (PET-OMat) chose its cut and starting positions, from which r²SCAN relaxed it, with its middle held. A reconstruction may have been missed, and no other thickness was tried."], "structure": {"cell": {"a": 5.639, "b": 9.587, "c": 3.008}, "sites": [["La", "2a", 0, 0, 0], ["Ru", "4f", 0.25, 0.25, 0.5], ["Rh", "2c", 0.5, 0, 0.5], ["B", "4i", 0, 0.3269, 0]], "relaxed_in": "r²SCAN", "starting_structure": "a guess, made by putting other elements into another crystal's structure, and relaxing or resizing it with learned potentials", "slab": {"atoms": 18, "thickness_A": 14.4, "surface_cell": {"a": 3.01, "b": 5.64, "gamma": 90.0}}}, "values": {"mean_surface_energy_J_per_m2": 2.06, "work_function_eV": [3.64, 5.43], "mean_tensile_surface_stress_averaged_over_directions_N_per_m": 0.9, "outer_atoms_move_out_from_slab_middle_A": [{"La": -0.27, "Rh": -0.03}, {"B": -0.37}]}, "ground_state": {"method": "r²SCAN", "program": "dft", "energy_above_hull_meV_per_atom": 28, "magnetic_order": "none"}, "notes_on_the_results": {"notes": ["The cut breaks 23.6 La–Ru (3.16 Å), 17.7 La–B (3.13 to 3.27 Å), 11.8 Rh–B (2.24 Å) and 11.8 Ru–Rh (2.78 Å) bonds per nm², for the two new faces together.", "Another cut of this face gives 1.91 J/m²."]}, "run_times": {"this_property": ["The learned potential PET-OMat, first guess at the structure, which DFT may not use (6 atoms): 8 s on 4 vCPUs (AMD EPYC).", "The learned potential PET-OMat, screening and relaxations of candidate slabs, 3 runs (at most 112 atoms): from 56 s (1 face) to 2.8 min (12 faces) on 16 vCPUs (AMD EPYC), summing to 4.7 min.", "r²SCAN relaxation in a fixed cell, 6 runs (cell with vacuum, 6 steps): from 22 s (18 atoms, 84 k-points) to 93 s (60 atoms, 28 k-points) on 16 vCPUs (AMD EPYC), summing to 5.0 min.", "r²SCAN single point, 11 runs: from 13 s (6 atoms, 2,520 k-points) to 90 s (60 atoms, 60 k-points, cell with vacuum) on 16 vCPUs, summing to 6.3 min.", "r²SCAN single point (6 atoms, 2,200 k-points): 34 s on 4 vCPUs (Intel Xeon).", "Together these used 4.3 vCPU-hours.", "These runs were for 6 cuts of its faces together."]}}